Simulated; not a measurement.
{"formula": "Ba2ZnAs2", "space_group": "P2_1/c", "property": "electric field gradients and quadrupole couplings", "method": {"name": "r²SCAN+rVV10", "program": "dft", "known_error": "In our tests on 74 crystals, 83 quadrupole couplings of various elements lay typically 10% from the measured ones, and within 25% four times in five, though small ones can be far off."}, "notes": ["The gradients are for atoms at rest. Vzz is the tensor's principal value of largest size. A coupling is the size of eQVzz/h, for the isotope's tabulated quadrupole moment Q (Stone, IAEA, INDC(NDS)-0833, 2021). A site's number counts its element's sites in the structure's order."], "caution": "The crystal's structure or ground state is in some doubt; see the notes after the results.", "structure": {"cell": {"a": 8.93, "b": 9.579, "c": 7.792, "beta": 106.78}, "sites": [["Ba", "4e", 0.0193, 0.1482, 0.2726], ["Ba", "4e", 0.4655, 0.6603, 0.0991], ["Zn", "4e", 0.2877, 0.0356, 0.9626], ["As", "4e", 0.2357, 0.6028, 0.6799], ["As", "4e", 0.2593, 0.1133, 0.6747]], "relaxed_in": "r²SCAN+rVV10", "starting_structure": "a calculated one from the Open Quantum Materials Database"}, "values": {"sites": {"Ba1": {"Vzz_1e21_V_per_m2": 3.99, "asymmetry": 0.5, "isotope": "137Ba", "quadrupole_coupling_size_MHz": 22.8, "highest_NQR_line_MHz": 11.9}, "Ba2": {"Vzz_1e21_V_per_m2": -10.3, "asymmetry": 0.67, "isotope": "137Ba", "quadrupole_coupling_size_MHz": 58.6, "highest_NQR_line_MHz": 31.4}, "Zn": {"Vzz_1e21_V_per_m2": -15.5, "asymmetry": 0.14, "isotope": "67Zn", "quadrupole_coupling_size_MHz": 45.7, "highest_NQR_line_MHz": 13.6}, "As1": {"Vzz_1e21_V_per_m2": 10.7, "asymmetry": 0.56, "Vzz_axis": "at 12° to its shortest bond (to Zn)", "isotope": "75As", "quadrupole_coupling_size_MHz": 80.6, "highest_NQR_line_MHz": 42.4}, "As2": {"Vzz_1e21_V_per_m2": 10.8, "asymmetry": 0.25, "Vzz_axis": "towards a neighbouring Zn", "isotope": "75As", "quadrupole_coupling_size_MHz": 81.2, "highest_NQR_line_MHz": 41.0}}}, "ground_state": {"method": "r²SCAN+rVV10", "program": "dft", "energy_above_hull_meV_per_atom": 106, "magnetic_order": "none"}, "notes_on_the_results": {"notes": ["By Löwdin's projections, As1's p orbital along the axis of Vzz holds 1.31 electrons, and the two across it 1.43 each on average; As2's p orbital along the axis of Vzz holds 1.30 electrons, and the two across it 1.44 each on average. These counts move charge from anions to cations, so they compare only between sites with like neighbours, and to about 0.03 electron. In our tests an imbalance of under 0.2 electron followed the gradient poorly.", "The remaining notes are on the crystal's structure and ground state.", "Started from a learned potential's guess instead, DFT relaxes the crystal into another form, with space group Pnma and 30.91 Å³ per atom, which is 94 meV per atom lower.", "The crystal lies 106 meV per atom above another structure of this formula, a measured one (COD 4315625) in space group Ibam.", "At its size, the gap in r²SCAN+rVV10 is typically 20 to 40% too narrow, by our tests, and can be under half the real one."]}, "run_times": {"this_property": ["r²SCAN+rVV10 single point with electric field gradients (20 atoms, 72 k-points): 44 s on 16 vCPUs (Intel Xeon).", "r²SCAN+rVV10 single point (20 atoms, 72 k-points): 35 s on 16 vCPUs (Intel Xeon).", "Together these used 21 vCPU-minutes."]}}